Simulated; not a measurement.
{"formula": "GaSe", "space_group": "P-6m2", "property": "band gap under pressure", "method": {"name": "r²SCAN+rVV10, from cells of slightly less and more volume with the shape and atoms relaxed, at 0 K", "program": "dft", "known_error": "In our tests of r²SCAN on nine mostly stiff crystals without moments, the gap's dE/d ln V was on average 1.0 eV from the measured one and its dE/dP 7 meV per GPa, though a soft crystal's error per GPa can be many times that."}, "notes": ["Its molecules, chains or layers are only weakly bound to one another, so the modulus, and any slope per GPa, is rough.", "The remaining notes are on the crystal's structure and ground state.", "The gap in r²SCAN+rVV10 is typically 20 to 30% too narrow, by our tests."], "structure": {"cell": {"a": 3.755, "c": 16.064}, "sites": [["Ga", "2g", 0, 0, 0.0757], ["Ga", "2h", "1/3", "2/3", 0.4243], ["Se", "2g", 0, 0, 0.3523], ["Se", "2i", "2/3", "1/3", 0.1477]], "relaxed_in": "r²SCAN+rVV10", "starting_structure": "a measured one from the Crystallography Open Database"}, "values": {"gap_slope_with_pressure_meV_per_GPa": -64.3, "gap_slope_with_log_volume_eV": 1.68, "least_direct_gap_slope_with_log_volume_eV": 1.57, "hydrostatic_bulk_modulus_GPa": 26.1}, "measured": ["The measured bulk modulus is 34 ± 2 GPa, by compression (quoted by Srour et al., arXiv:1803.08158, 2018).", "Another published value of the bulk modulus is 28.6 GPa, the Reuss average, which is a lower bound, from measured elastic constants (assessed by Srour et al., arXiv:1803.08158, 2018).", "Crystals usually soften as they warm, so a modulus that is measured at room temperature tends to lie below the true one at 0 K.", "Measured: bulk modulus 35.5 GPa (synchrotron X-ray diffraction in a diamond anvil cell).", "Measured: pressure slope of the gap -115 meV/GPa (ε, single crystal, 300 K, indirect gap, optical absorption)."], "ground_state": {"method": "r²SCAN+rVV10", "program": "dft", "energy_above_hull_meV_per_atom": 0, "band_gap_eV": 1.43, "magnetic_order": "none"}, "notes_on_the_results": {"notes": ["With 2% less and more volume (steps of 0.02 in ln V), and the shape and atoms relaxed, the pressure changes by +0.59 and −0.46 GPa, which is a bulk modulus of 26.1 GPa. Each 1% of volume changes a by 0.14% and c by 0.72%.", "The r²SCAN+rVV10 gap changes by −37 meV when squeezed and by +30 meV when stretched, so dE/d ln V is 1.68 eV and dE/dP is −64.3 meV per GPa.", "The least direct gap changes by −32 meV when squeezed and by +30 meV when stretched, so its dE/d ln V is 1.57 eV and its dE/dP is −60.0 meV per GPa."]}, "run_times": {"this_property": ["r²SCAN+rVV10 relaxation in a fixed cell, 5 runs (8 atoms, 300 k-points): from 6 s (1 step) to 37 s (3 steps) on 16 vCPUs, summing to 98 s.", "r²SCAN+rVV10 single point with band energies, 3 runs (8 atoms, 72 k-points): from 18 s (bands at 25 k-points) to 20 s (bands at 24 k-points) on 4 vCPUs (Intel Xeon), summing to 58 s.", "Together these used 30 vCPU-minutes."]}}